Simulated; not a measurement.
{"formula": "Sr2Br3Cl", "space_group": "C2/m", "property": "spin–orbit splittings at the band edges", "method": {"name": "r²SCAN with spin–orbit coupling", "program": "dft", "known_error": "In our tests on 11 semiconductors with no atom heavier than tellurium, r²SCAN's split-off energies were typically 5% under the measured ones (in Carrier and Wei, arXiv:cond-mat/0403409), while its gaps are usually too narrow, and its spin splittings have had only one test against measurement (Sakano et al., arXiv:1205.3005)."}, "notes": ["The bands, and so the gap, were made self-consistent with spin–orbit coupling, with no atom moved.", "The crystal has an inversion, which with time reversal keeps every level twofold, so no band's spins are split.", "The remaining notes are on the crystal's structure and ground state.", "The gap of a halide in r²SCAN+rVV10 is typically 25 to 35% too narrow, by our tests."], "values": {"r²SCAN_gap_without_the_coupling_eV": 5.21, "r²SCAN_gap_with_the_coupling_eV": 5.13, "valence_top_at": "Γ", "conduction_bottom_at": "Γ", "valence_spin_splitting_meV": 0, "valence_spin_splitting_coefficient_α_eV_Å": 0, "conduction_spin_splitting_meV": 0, "conduction_spin_splitting_coefficient_α_eV_Å": 0}, "structure": {"cell": {"a": 17.098, "b": 4.693, "c": 10.982, "beta": 113.11}, "sites": [["Sr", "4i", 0.1133, 0, 0.4156], ["Sr", "4i", 0.3601, 0, 0.164], ["Br", "4i", 0.1643, 0, 0.0262], ["Br", "4i", 0.2887, 0, 0.3965], ["Br", "4i", 0.4461, 0, 0.7768], ["Cl", "4i", 0.0723, 0, 0.6581]], "relaxed_in": "r²SCAN+rVV10", "starting_structure": "a calculated one from the Alexandria database"}, "ground_state": {"method": "r²SCAN+rVV10", "program": "dft", "energy_above_hull_meV_per_atom": 46, "magnetic_order": "none"}, "notes_on_the_results": {"notes": ["Without the coupling, neither edge is a threefold level that lies clear of the other bands, so no split-off energy is given."]}, "run_times": {"this_property": ["r²SCAN single point, 2 runs (12 atoms): 10 s (30 k-points) and 27 s (108 k-points) on 4 vCPUs (Intel Xeon).", "r²SCAN single point with band energies (12 atoms, 30 k-points, bands at 49 k-points): 11 s on 16 vCPUs (Intel Xeon).", "r²SCAN single point with band energies (12 atoms, 30 k-points, bands at 10 k-points): 14 s on 4 vCPUs (Intel Xeon).", "r²SCAN+SOC single point with band energies (12 atoms, 30 k-points, with a search for the band edges over many further k-points): 9 s on 16 vCPUs (AMD EPYC).", "Together these used 8.7 vCPU-minutes."]}}